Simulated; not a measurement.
{"film": "amorphous In–Ga–Zn oxide (In:Ga:Zn = 1:2:1)", "defect": "one added H", "method": "Plane-wave PAW DFT in VASP 6.6.1, with the potentials In_d, Ga_d_GW, Zn, O and H, at 450 eV, in a periodic amorphous cell of about 72 metal atoms, made self-consistent at the one k-point (¼, ¼, ¼). Each run begins with a rough one in PBEsol, which in a charged cell gives a BRMIX warning, as it starts from neutral atoms. Every run is a single point at a structure that r²SCAN relaxed in our DFT code, in a cell that a learned potential had quenched. A defect's structure is a minimum from a search about one site. It needn't be the lowest there, nor its charge the stable one. The cell has one defect for about 100 O, and a uniform background cancels any charge. Its O are matched to the perfect film's by the least movement, which also names any vacant site, and a distance from the defect is from the nearest of that site and its H. The O K edge is the absorption of X-rays by one O's 1s electron, in the dipole approximation, as the mean of three polarisations. The cell is made self-consistent, without spin, with a whole 1s electron or half of one taken from that O and from the cell, in the meta-GGA r²SCAN or LAK. With that density held, the empty levels are found at four special k-points. A line's energy is its level, plus the cost in total energy of the whole hole in the same functional, plus one constant for each method, which puts crystalline ZnO's highest peak at 537.6 eV, the median of seven published spectra, which span 1.1 eV. Lines are Gaussians, 1 eV wide at half height, and there are no vibrations or excitations of a second electron. Everything is for 528 to 548 eV. The edge is where the cross-section first reaches 0.25 Mb, the mean energy is weighted by it, and a peak is a maximum that stands out by 3% of the highest. An initial-state shift is the depth of r²SCAN's 1s level with no hole, less the mean in the perfect cell. For that, the levels of the half of the atoms that lie furthest from the defect are aligned with the perfect cell's. The O is the hydroxyl's, or at a vacancy the one within 4 Å whose level the vacancy changes most, up or down. It's compared with the O at the same site of the perfect film. A film's spectrum would be the mean over all its O. The initial-state shifts aren't corrected for the charged defect's periodic images or background. In, Ga and Zn count as bonded to O within 2.65, 2.35 and 2.5 Å, and to H within 2.45, 2.2 and 2.25, and H to O within 1.3.", "film's_making": "The film is modelled by 8 cubic, periodic and stoichiometric cells of 171 atoms, with no surface and no hydrogen of their own. A learned potential cooled each from a melt, at 10 K/ps from 1,900 to 700 K, at no pressure. r²SCAN relaxed the cells to zero pressure, though a cube keeps a shear stress of about 1 GPa, and aged them: it put a vacancy (neutral, and +2) or a proton at each O, or a hydride beside each metal atom, relaxed, undid that and relaxed again, and kept any form that was over 0.04 eV lower with no O–O or metal–metal bond. A wider search can still find lower ones. A sputtered or ALD film isn't made so, and its structure may differ.", "known_errors": "At three sites in r²SCAN with a whole hole, a 3×3×3 mesh in place of the four k-points changed the cross-section by 1% on average, and moved the edge and peaks by at most 0.1 eV, though a faint peak can come or go. No larger cell was tried, and no second code has repeated a spectrum.", "lab_check": "Six measured peaks of crystalline β-Ga₂O₃, In₂O₃ and Mg(OH)₂ were compared with our nearest ones. On the scale that we had fixed beforehand, from the highest peaks of ZnO and MgO, r²SCAN's with a whole hole were 1.0 eV off on average, or 30% of the peaks' spacing, which misses our bar of 15%. That matched different peaks of MgO, so after seeing the spectra we set the scale here on ZnO alone. On it the miss is 0.5 eV (15%) with a whole hole in either functional, which is no fresh test. Half a hole does as well on the oxides, but gives no separate first peak in the hydroxide. The heights weren't checked, and we found no measured spectrum of a film like these or of a defect.", "series": "O K edges: added H atoms in amorphous In–Ga–Zn oxide (In:Ga:Zn = 1:2:1)", "cell": {"name": "cell 5, site 163, from a later search", "atoms_with_no_defect": "In18 Ga36 Zn18 O99", "side_Å": 13.03, "film's_density_g/cm³": 5.66}, "charge": "+1", "hydrogen_is": "a hydroxyl", "atoms_within_4_Å_of_the_defect_or_described_below,_by_their_numbers_in_this_cell,_xyz_in_Å": "H 171: 0.00 0.00 0.00; O 86: -0.04 0.61 -0.75; O 140: 0.38 -0.51 2.09; Ga 32: -0.77 -0.11 -2.39; Ga 28: 1.33 1.97 -0.85; Zn 59: 1.73 -1.81 1.47; In 15: 0.72 1.52 2.48; O 162: 1.91 2.22 0.88; O 141: 0.52 -1.45 -2.68; O 156: 2.89 -1.62 -0.11; O 110: -2.26 -1.21 -2.14; O 158: -1.34 2.14 2.37; O 169: 2.82 1.47 -1.79; O 87: 0.37 3.19 -1.82; O 144: -1.90 1.23 -3.10; O 84: 0.85 1.04 -3.60; O 113: -1.03 -3.56 -1.04; In 9: -3.18 1.19 1.99; O 163: 1.27 -3.68 0.83", "about_this_form": ["The perfect film here is a lower form of the cell, to which the search for this defect led."], "O": "atom 86", "is": "a hydroxyl's O", "neighbours_(and_how_many_O_each_metal_has)": "Ga at 1.93 Å (5 O), Ga at 1.94 Å (4 O); H at 0.970 Å", "from_the_defect_Å": 0.97, "in_the_perfect_film": "Ga at 1.86 Å (4 O), Ga at 1.88 Å (4 O), Zn at 2.08 Å (4 O)", "moved_from_there_Å": 0.47, "initial-state_shift_in_r²SCAN_eV": 1.26, "of_which_the_change_from_the_perfect_film_eV": 1.16, "absorption_in_the_perfect_film": {"cross-section_in_Mb_at_every_0.5_eV_from_528_eV": {"r²SCAN, whole hole": "0.00 0.00 0.00 0.00 0.00 0.00 0.01 0.05 0.16 0.34 0.53 0.73 1.02 1.25 1.22 1.10 1.04 0.81 0.64 0.66 0.71 0.73 0.67 0.59 0.55 0.52 0.45 0.40 0.40 0.38 0.34 0.30 0.29 0.32 0.35 0.37 0.35 0.33 0.35 0.36 0.38", "r²SCAN, half a hole": "0.00 0.00 0.00 0.00 0.00 0.01 0.03 0.08 0.18 0.30 0.39 0.52 0.77 1.04 1.17 1.28 1.21 0.96 0.85 0.90 1.02 1.06 0.94 0.79 0.70 0.64 0.56 0.55 0.53 0.50 0.43 0.37 0.37 0.41 0.44 0.42 0.39 0.40 0.41 0.41 0.43", "LAK, whole hole": "0.00 0.00 0.00 0.00 0.00 0.00 0.02 0.06 0.18 0.36 0.56 0.77 1.03 1.23 1.21 1.11 0.99 0.72 0.59 0.64 0.68 0.67 0.61 0.57 0.56 0.52 0.45 0.40 0.39 0.35 0.32 0.29 0.29 0.32 0.35 0.36 0.34 0.32 0.34 0.36 0.38"}, "peaks_in_eV_(and_Mb)": {"r²SCAN, whole hole": "534.7 (1.27), 538.4 (0.73), 545.5 (0.37)", "r²SCAN, half a hole": "535.6 (1.29), 538.3 (1.06), 545.0 (0.44)", "LAK, whole hole": "534.7 (1.25), 538.2 (0.69)"}, "edge_eV": {"r²SCAN, whole hole": 532.27, "r²SCAN, half a hole": 532.29, "LAK, whole hole": 532.21}, "mean_energy_eV": {"r²SCAN, whole hole": 538.48, "r²SCAN, half a hole": 538.9, "LAK, whole hole": 538.41}}, "absorption_with_the_defect": {"cross-section_in_Mb_at_every_0.5_eV_from_528_eV": {"r²SCAN, whole hole": "0.00 0.00 0.00 0.00 0.00 0.00 0.00 0.00 0.00 0.00 0.04 0.11 0.22 0.40 0.71 1.09 1.36 1.31 1.05 0.97 1.06 1.29 1.46 1.18 0.83 0.67 0.62 0.59 0.52 0.42 0.35 0.34 0.34 0.33 0.30 0.28 0.28 0.28 0.31 0.34 0.32", "r²SCAN, half a hole": "0.00 0.00 0.00 0.00 0.00 0.00 0.00 0.00 0.00 0.01 0.02 0.06 0.12 0.21 0.34 0.52 0.80 0.93 0.88 0.85 0.90 1.11 1.50 1.75 1.53 1.22 1.08 0.98 0.84 0.64 0.53 0.50 0.48 0.44 0.40 0.36 0.33 0.35 0.39 0.37 0.35", "LAK, whole hole": "0.00 0.00 0.00 0.00 0.00 0.00 0.00 0.00 0.00 0.01 0.07 0.18 0.28 0.46 0.76 1.07 1.27 1.24 1.03 0.97 1.08 1.28 1.37 1.08 0.78 0.64 0.58 0.57 0.51 0.42 0.36 0.34 0.35 0.33 0.30 0.28 0.27 0.27 0.30 0.33 0.31"}, "peaks_in_eV_(and_Mb)": {"r²SCAN, whole hole": "536.2 (1.39), 538.9 (1.46)", "r²SCAN, half a hole": "536.5 (0.93), 539.5 (1.75)", "LAK, whole hole": "536.2 (1.29), 538.9 (1.38)"}, "edge_eV": {"r²SCAN, whole hole": 534.1, "r²SCAN, half a hole": 534.66, "LAK, whole hole": 533.83}, "mean_energy_eV": {"r²SCAN, whole hole": 539.32, "r²SCAN, half a hole": 540.26, "LAK, whole hole": 539.25}}, "change_from_the_perfect_film_eV": {"edge": {"r²SCAN, whole hole": 1.83, "r²SCAN, half a hole": 2.37, "LAK, whole hole": 1.61}, "mean energy": {"r²SCAN, whole hole": 0.84, "r²SCAN, half a hole": 1.36, "LAK, whole hole": 0.84}}, "run_times": ["r²SCAN ground state, with core levels and field gradients, in VASP, 2 runs (171 to 172 atoms): 868 to 991 s each on 16 vCPUs (AMD EPYC).", "r²SCAN single point with a core hole, and its absorption at that density, in VASP, 2 runs (171 to 172 atoms): 1,812 to 2,960 s each on 16 vCPUs (AMD EPYC).", "r²SCAN single point with half a core hole, and its absorption at that density, in VASP, 2 runs (171 to 172 atoms): 1,942 to 2,664 s each on 16 vCPUs (AMD EPYC).", "LAK single point with a core hole, and its absorption at that density, in VASP, 2 runs (171 to 172 atoms): 1,563 to 2,051 s each on 16 vCPUs (AMD EPYC, Intel Xeon).", "LAK ground state, with core levels and field gradients, in VASP, 2 runs (171 to 172 atoms): 573 to 654 s each on 16 vCPUs (AMD EPYC)."]}